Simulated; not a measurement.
{"formula": "Ra2LaCu2CoO7", "space_group": "Pmmm", "property": "band gap", "method": {"name": "HSE06, without phonons or spin–orbit coupling, but for the values that name the coupling", "program": "dft", "known_error": "In our tests on 44 magnetic insulators of 3d metals, HSE06 missed the measured gap, mostly an edge of absorption, by 0.7 eV on average, and was usually too wide."}, "notes": ["Whether the gap is direct is judged in the zone of the magnetic cell, which is twice as large as the crystal's primitive cell and folds its bands.", "HSE06 can hold up moments and open a false gap in a compound that is really a metal, as many with one d electron or a mixed valence are.", "That is with the moments along c, and is only an estimate, since a magnet's band edges may be other states in the two methods.", "The remaining notes are on the crystal's structure and ground state.", "One compound that might be among its lowest competing phases, Ra₈Co₇O₂₁ (structure by analogy, space group Fdd2, with 72 atoms in its primitive cell), went uncalculated, so the energy above the hull may be too low.", "Nearly all the compounds of Ra from which the hull is built are copies of like elements' compounds, so a missing competing phase is likelier than usual.", "r²SCAN binds monovalent Cu in oxides too weakly against divalent Cu and the metal, by about 0.1 eV for each Cu atom in our test against measurement. So it makes Cu₂O unstable against CuO and Cu, though the real one is stable.", "r²SCAN+U can choose the wrong magnetic order, or give one to a crystal that really has none."], "structure": {"cell": {"a": 3.953, "b": 3.928, "c": 12.123}, "sites": [["Ra", "2q", 0, 0, 0.3172], ["La", "1a", 0, 0, 0], ["Cu", "2t", 0.5, 0.5, 0.144], ["Co", "1h", 0.5, 0.5, 0.5], ["O", "1d", 0.5, 0, 0.5], ["O", "2r", 0, 0.5, 0.1306], ["O", "2s", 0.5, 0, 0.1287], ["O", "2t", 0.5, 0.5, 0.352]], "relaxed_in": "r²SCAN+U (U = 2.3 eV on Co)", "starting_structure": "a guess, made by putting other elements into another crystal's structure, with its cell estimated from like compounds, by learned potentials and a fit to DFT's volumes"}, "values": {"band_gap_eV": 1.62, "gap_type": "direct", "least_direct_gap_eV": 1.62, "band_gap_with_spin_orbit_eV": 1.6, "sizes_of_the_largest_moments_within_atomic_spheres_μB": {"Co": 1.7, "Cu": 0.67}}, "ground_state": {"method": "r²SCAN+U", "program": "dft", "energy_above_hull_meV_per_atom": 25, "band_gap_eV": 0.3, "band_gap_with_spin_orbit_eV": 0.28, "magnetic_order": "antiferromagnetic"}, "notes_on_the_results": {"notes": ["The gap with spin–orbit coupling is HSE06's, less the 0.02 eV that the coupling takes from the gap in r²SCAN+U on this structure."]}, "run_times": {"this_property": ["HSE06 single point with band energies (26 atoms, 9 k-points, bands at 4 k-points, spin-polarised): 54 s on 32 vCPUs (Intel Xeon)."]}}